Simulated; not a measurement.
{"formula": "Al(NH3)2I3", "space_group": "C2/m", "property": "orbital make-up of the electronic states", "method": {"name": "r²SCAN+rVV10, with Löwdin's projections of the states", "program": "our DFT code", "known_error": "In our tests on 61 crystals, our DFT code and VASP agreed within 0.05 eV on a centre and 1 point on a share nine times in ten, but another choice of orbitals often changes a share by 10 to 60% of itself, and typically moves a centre by 0.1 eV, or by 0.3 for an early metal's d and 0.7 for a metal's p."}, "notes": ["Our DFT code projects the states on free atoms' orbitals, made orthogonal by Löwdin's method, and our own script averages over energy, so counts and shares are approximate.", "A shell's centre is the mean energy of the middle 80% of its filled states, over all its element's atoms, and its marks are the means around their 10% and 90% points. Its count includes its share of the bonds, so a formally empty shell has one too.", "Energies are from the valence-band top, and states are counted down to −12 eV. A shell may have gaps between its marks, so its centre is a mean and needn't be a level. Weight in a distant band can pull a mark far out, and the centre too.", "The shares of the highest filled and the lowest empty state are means over any states that are degenerate with them. Those within 0.3 eV can differ, since a flatter band nearby can outweigh that state.", "These states are calculated without spin–orbit coupling, which would split I 5p.", "The remaining notes are on the crystal's structure and ground state.", "The gap in r²SCAN+rVV10 is typically 20 to 30% too narrow, by our tests."], "caution": "Some of these results are doubtful; see the notes after them.", "values": {"filled_shells": {"Al 3p": {"electrons_per_atom": 1.3, "centre_eV": -5.12, "lower_mark_eV": -11.8, "upper_mark_eV": -1.9}, "N 2p": {"electrons_per_atom": 4.3, "centre_eV": -7.34, "lower_mark_eV": -8.2, "upper_mark_eV": -4.3}, "H 1s": {"electrons_per_atom": 0.5, "centre_eV": -8.08, "lower_mark_eV": -8.2, "upper_mark_eV": -5.6}, "I 5p": {"electrons_per_atom": 5.4, "centre_eV": -1.47, "lower_mark_eV": -3.0, "upper_mark_eV": -0.4}}, "shares_within_0.3_eV_of_the_valence_band_top_percent": {"I 5p": 97, "N 2p": 1, "H 1s": 1, "the rest": 1}, "shares_within_0.3_eV_of_the_conduction_band_bottom_percent": {"I 5p": 12, "N 2p": 9, "H 1s": 2, "Al 3p": 2, "the rest": 75}, "shares_of_the_highest_filled_state_percent": {"I 5p": 98, "N 2p": 1}, "shares_of_the_lowest_empty_state_percent": {"I 5p": 11, "N 2p": 8, "H 1s": 3, "the rest": 78}}, "structure": {"cell": {"a": 11.984, "b": 5.642, "c": 7.806, "beta": 129.05}, "sites": [["Al", "2a", 0, 0, 0], ["N", "4i", 0.0125, 0, 0.758], ["H", "4i", 0.0869, 0, 0.3938], ["H", "8j", 0.0666, 0.1459, 0.7659], ["I", "2b", 0, 0.5, 0], ["I", "4i", 0.292, 0, 0.2967]], "relaxed_in": "r²SCAN+rVV10", "starting_structure": "a calculated one, made by putting other elements into a structure from the Materials Project or the Crystallography Open Database and relaxing it with the learned potential PET-OMat"}, "ground_state": {"method": "r²SCAN+rVV10", "program": "our DFT code", "energy_above_hull_meV_per_atom": 32, "magnetic_order": "none"}, "notes_on_the_results": {"notes": ["What a shell has below the lowest energy that is counted, as in the 2s bands of N, O and F, is left out, so its count can be short. That limit may run through a band here, so the marks and centres of Al 3p may depend on it.", "The rest of the states lies in shells that aren't named, such as most elements' outer s, or in no orbital, as between the atoms. At the conduction-band bottom it is so large that the named shells are a poor description."]}, "run_times": {"this_property": ["Our DFT code, r²SCAN+rVV10 single point with density of states (12 atoms, 5×5×5 k-mesh, 12×12×12 k-mesh for the density of states): 35 s on 16 vCPUs (Intel Xeon)."]}}